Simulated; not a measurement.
{"formula": "SrRhAgP", "space_group": "P4/nmm", "property": "electric field gradients and quadrupole couplings", "method": {"name": "r²SCAN", "program": "dft", "known_error": "In our tests on 74 crystals, 83 quadrupole couplings of various elements lay typically 10% from the measured ones, and within 25% four times in five, though small ones can be far off."}, "notes": ["The gradients are for atoms at rest. Vzz is the tensor's principal value of largest size. A coupling is the size of eQVzz/h, for the isotope's tabulated quadrupole moment Q (Stone, IAEA, INDC(NDS)-0833, 2021)."], "caution": "Some of these results are doubtful; see the notes after them.", "structure": {"origin_choice": 2, "cell": {"a": 3.907, "c": 11.2}, "sites": [["Sr", "2c", 0.25, 0.25, 0.2527], ["Rh", "2a", 0.75, 0.25, 0], ["Ag", "2b", 0.75, 0.25, 0.5], ["P", "2c", 0.25, 0.25, 0.8811]], "relaxed_in": "r²SCAN", "starting_structure": "a calculated one from the Alexandria database"}, "values": {"sites": {"Sr": {"Vzz_1e21_V_per_m2": -5.42, "asymmetry": 0.0, "Vzz_axis": "along c", "isotope": "87Sr", "quadrupole_coupling_size_MHz": 40.0, "highest_NQR_line_MHz": 6.66}, "Rh": {"Vzz_1e21_V_per_m2": -1.26, "asymmetry": 0.0}, "Ag": {"Vzz_1e21_V_per_m2": 11.8, "asymmetry": 0.0}, "P": {"Vzz_1e21_V_per_m2": -2.83, "asymmetry": 0.0}}}, "ground_state": {"method": "r²SCAN", "program": "dft", "energy_above_hull_meV_per_atom": 122, "magnetic_order": "none"}, "notes_on_the_results": {"notes": ["At Rh, Ag and P, a coarser mesh of k-points may change the gradient by up to a quarter, or by 0.04 × 10²¹ V/m² where it is small."]}, "run_times": {"this_property": ["r²SCAN single point with electric field gradients (8 atoms, 2,250 k-points): 11 s on 16 vCPUs (AMD EPYC).", "r²SCAN single point with electric field gradients (8 atoms, 1,024 k-points): 39 s on 4 vCPUs (Intel Xeon).", "Together these used 5.5 vCPU-minutes."]}}